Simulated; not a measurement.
{"formula": "Mg5ZnN4", "space_group": "Pmmn", "property": "lattice thermal conductivity", "of": {"temperature_K": 600}, "method": {"name": "the phonons' Boltzmann equation with three-phonon, four-phonon and isotope scattering, and wave-like tunnelling between branches, on forces from r²SCAN", "program": "The DFT code, phono3py 4.13 and FourPhonon 1.3, with our own scripts for the force constants", "known_error": "In our test of r²SCAN near 300 K on 7 crystals with such strongly damped phonons, it was typically a factor of 1.4 from the measured value, and mostly too low."}, "notes": ["Mg and Zn are ordered here on sites with like surroundings, over which a real sample may mix them at random. The conductivity is the ordered model's. Scattering by disorder is left out, so the disordered alloy's may be several times lower, above all where it mixes unlike masses.", "The conductivity is a mean over directions, for the perfect lattice as it is at 0 K, whether or not that survives to this temperature.", "The force constants were fitted to the forces in 70 randomly displaced supercells, with Born charges found by perturbation theory with r²SCAN.", "The strongest bonds set the cubic forces' share, which says little of a loosely held atom.", "The carriers' medians are weighted by the heat that each mode carries, and that of the free path needn't be the product of the other two. These medians follow whichever modes still carry the heat, so more scattering can raise them.", "Branches are counted from the lowest at each wavevector.", "The phonons' mesh has 315 wavevectors, and a listed mode's share of the heat is that of all its equivalent wavevectors together. The modes nearest Γ also stand for the longer waves that the mesh misses, so their shares, and those of the lowest frequencies, depend on the mesh.", "Tunnelling between branches is in the conductivity, and is left out of the shares of the heat and of the medians.", "The grains' walls are taken to scatter every phonon. The values by axis within one grain have the bulk crystal's tunnelling.", "An element's sites are numbered in the order in which the structure lists them.", "Wavevectors q are in the reciprocal axes of the conventional cell.", "The remaining notes are on the crystal's structure and ground state.", "The gap in r²SCAN is typically 20 to 30% too narrow, by our tests."], "caution": "Some of these results are doubtful; see the notes after them.", "values": {"conductivity_W_per_m_K": 3.6, "conductivity_by_axis_W_per_m_K": {"a": 3.9, "b": 3.2, "c": 3.8}, "isotopically_pure_conductivity_W_per_m_K": 3.7, "conductivity_in_100_nm_grains_W_per_m_K": 2.9, "conductivity_by_axis_within_one_100_nm_grain_W_per_m_K": {"a": 3.0, "b": 3.0, "c": 2.9}, "frequency_below_which_heat_is_carried_in_100_nm_grains_cm-1": {"50%": 96, "90%": 370}, "percent_of_heat_by_the_lowest_three_branches_in_100_nm_grains": 59, "lattice_thermal_diffusivity_mm2_per_s": 1.1, "isochoric_heat_capacity_MJ_per_m3_K": 3.17, "heat_carriers": {"median_free_path_nm": 14, "median_speed_km_per_s": 4.0, "median_lifetime_ps": 3.0, "percent_of_heat_capacity_that_carries_half_the_heat": 0.49}, "frequency_below_which_heat_is_carried_cm-1": {"50%": 80, "90%": 331}, "percent_of_heat_by_frequency_cm-1": {"0 to 50": 17, "50 to 100": 47, "100 to 150": 9, "150 to 200": 6, "200 to 250": 5, "250 to 300": 3, "300 to 350": 3, "350 to 400": 4, "400 to 450": 2, "over 450": 4}, "percent_of_heat_by_branch": {"1": 21, "2": 26, "3": 22, "4": 1, "5": 1, "6": 1, "7 to 60": 27}, "modes_that_carry_the_most_heat": [{"branch": 3, "at": "q = (0, 0, 1/9)", "equivalent_wavevectors": 2, "frequency_cm-1": 64, "speed_km_per_s": 8.3, "lifetime_ps": 14, "percent_of_heat": 5.9}, {"branch": 2, "at": "q = (1/7, 0, 0)", "equivalent_wavevectors": 2, "frequency_cm-1": 31, "speed_km_per_s": 4.4, "lifetime_ps": 47, "percent_of_heat": 5.7}, {"branch": 2, "at": "q = (1/7, 0, 1/9)", "equivalent_wavevectors": 4, "frequency_cm-1": 55, "speed_km_per_s": 5.1, "lifetime_ps": 17, "percent_of_heat": 5.1}, {"branch": 1, "at": "q = (0, 0, 1/9)", "equivalent_wavevectors": 2, "frequency_cm-1": 30, "speed_km_per_s": 4.0, "lifetime_ps": 49, "percent_of_heat": 5.1}, {"branch": 3, "at": "q = (1/7, 0, 0)", "equivalent_wavevectors": 2, "frequency_cm-1": 60, "speed_km_per_s": 8.2, "lifetime_ps": 11, "percent_of_heat": 4.7}, {"branch": 3, "at": "q = (1/7, 0, 1/9)", "equivalent_wavevectors": 4, "frequency_cm-1": 80, "speed_km_per_s": 7.3, "lifetime_ps": 7.0, "percent_of_heat": 4.3}, {"branch": 2, "at": "q = (1/7, 1/5, 1/9)", "equivalent_wavevectors": 8, "frequency_cm-1": 67, "speed_km_per_s": 4.5, "lifetime_ps": 3.6, "percent_of_heat": 1.7}, {"branch": 2, "at": "q = (2/7, 0, 1/9)", "equivalent_wavevectors": 4, "frequency_cm-1": 76, "speed_km_per_s": 4.3, "lifetime_ps": 9.2, "percent_of_heat": 1.6}], "heat_capacity_weighted_anharmonic_linewidth_percent_of_frequency": 5.3, "cubic_forces_at_classical_thermal_displacements_percent_of_harmonic": 23, "four_phonon_percent_of_heat_carrying_phonons_scattering": 12, "tunnelling_percent_of_conductivity": 24}, "structure": {"origin_choice": 2, "cell": {"a": 6.704, "b": 7.053, "c": 5.134}, "sites": [["Mg", "2a", 0.25, 0.25, 0.2218], ["Mg", "8g", 0.0025, 0.0497, 0.7488], ["Zn", "2b", 0.25, 0.75, 0.7751], ["N", "4e", 0.25, 0.0013, 0.0022], ["N", "4f", 0.0007, 0.25, 0.4514]], "relaxed_in": "r²SCAN", "starting_structure": "a calculated one from the Alexandria database"}, "ground_state": {"method": "r²SCAN", "program": "dft", "energy_above_hull_meV_per_atom": 98, "magnetic_order": "none"}, "notes_on_the_results": {"notes": ["The conductivity would be 11% higher without four-phonon scattering, and unchanged in the relaxation-time approximation.", "Our own correction for the longest sound waves, which phono3py's mesh samples poorly, gives 12% of the conductivity.", "Tunnelling isn't calculated again for the mean values without four-phonon scattering, with one isotope of each element and in grains, but is held at 0.88 W/(m K).", "By the fitted force constants, the lowest optical mode at Γ is 127 cm⁻¹, moving the atoms mostly along c, with 48% of its kinetic energy on Zn, 41% on Mg (40% on Mg2) and 11% on N; and the lowest mode of the waves that double the cell, at q = (0, 1/2, 0), is 78 cm⁻¹, moving the atoms mostly along a, with 48% of its kinetic energy on Mg (43% on Mg2), 34% on Zn and 18% on N.", "At 600 K its phonons are strongly damped. Heat then also shifts their frequencies, which is left out, and can change the value by a third or more.", "A separate calculation of its harmonic spectrum, by frozen waves, found no imaginary mode at its own wavevectors."]}, "run_times": {"this_property": ["Drawing of randomly displaced supercells: 2 s on 4 vCPUs (AMD EPYC).", "r²SCAN single point, 74 runs: from 10 s (60 atoms, 2×2×2 k-mesh) to 46 s (100 atoms, 18 k-points) on 16 vCPUs (AMD EPYC), summing to 23 min.", "r²SCAN DFPT permittivity and Born charges with their ground state (20 atoms, 72 k-points, 288-point k-mesh for the density and further k-points of its own for the field's response): 87 s on 16 vCPUs (AMD EPYC).", "phono3py and FourPhonon, phonon Boltzmann transport with three-phonon scattering and randomly sampled four-phonon processes, after a fit of force constants to given forces (20 atoms, 315 three-phonon q-points): 4.6 min on 16 vCPUs (AMD EPYC).", "Together these used 7.9 vCPU-hours."]}}